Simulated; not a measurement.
{"formula": "GdCoB4", "space_group": "Pbam", "property": "relaxed structure and formation energy", "method": {"name": "r²SCAN", "program": "dft", "known_error": "On magnetic metals in our tests, it missed measured formation enthalpies by 0.08 eV per atom and volumes by 2% on average. Its competing phases and elements may have used one too. Put on one zero, their energies agreed within 0.13 meV per atom in nine of ten, but about one magnetic run in fifty ended in another state."}, "notes": ["A learned potential took the relaxation's first steps, and DFT finished it. No distortion of lower symmetry was looked for, except any that an order of spins or orbitals brings, so the crystal may be unstable against one.", "The hull is built from a list of measured and predicted phases of these elements, in the same method. Most of those were relaxed by a learned potential and then loosely by DFT, which in a few left the potential's cell as it was.", "In our tests the cohesive energies of 22 transition metals missed by 0.4 eV per atom on average, and a compound carries its elements' errors in proportion.", "A label such as B1 counts that element's sites, in the structure's order.", "A real form can lie above another if it is made at high pressure or temperature. DFT can also misrank two forms, as r²SCAN puts rutile above anatase, and hcp Co above bcc.", "r²SCAN puts the magnetic metals Cr, Fe and Co too low in energy beside many of their compounds, so one that has been made can seem unstable, most of all where that element is among its competing phases. In our tests, the formation energies of CoSb, Co₂P, Zr₂Co, HfCo₂, FeGe, FeSi and Cr₃Si lay about 0.1 to 0.2 eV per atom above measured ones, but those of Pt's alloys with Cr or Fe (CrPt₃, FePt, FePt₃ and Fe₃Pt) lay about as far below.", "r²SCAN can give a metal moments that are too large, or that the real one lacks, and can choose the wrong order."], "caution": "Some of these results are doubtful; see the notes after them.", "values": {"formation_energy_eV_per_atom": -0.55, "energy_above_hull_meV_per_atom": 19, "cohesive_energy_eV_per_atom": 6.14, "band_gap_eV": 0.0, "states_at_fermi_level_per_eV_per_atom": 0.05, "unenhanced_sommerfeld_coefficient_mJ_per_K2_per_mol_of_atoms": 0.13, "density_g_per_cm3": 7.42, "volume_Å3_per_atom": 9.68, "magnetic_order": "antiferromagnetic", "kind_of_order_is_decided_in_this_method": true, "net_moment_μB_per_formula_unit": 0.0, "dimensions_of_bonding": 3, "is_polar": false, "nearest_neighbours_Å": {"B–B": 1.7, "Co–B": 2.21, "Gd–B": 2.6}, "neighbours": {"Gd": "14 B at 2.60 to 2.73 Å, 4 Co at 3.00 to 3.09 Å and 5 Gd (2 at 3.42, 2 at 3.73 and 1 at 3.76 Å)", "Co": "10 B at 2.21 to 2.30 Å, 1 Co at 2.55 Å and 4 Gd at 3.00 to 3.09 Å", "B1": "3 B (1 at 1.73, 1 at 1.79 and 1 at 1.86 Å), 2 Co at 2.27 Å and 4 Gd (2 at 2.66 and 2 at 2.73 Å)", "B2": "3 B (1 at 1.70, 1 at 1.72 and 1 at 1.73 Å), 4 Co (2 at 2.29 and 2 at 2.30 Å) and 2 Gd at 2.60 Å", "B3": "3 B (1 at 1.72, 1 at 1.79 and 1 at 1.81 Å), 2 Co at 2.27 Å and 4 Gd (2 at 2.69 and 2 at 2.71 Å)", "B4": "3 B (2 at 1.79 and 1 at 1.86 Å), 2 Co at 2.21 Å and 4 Gd (2 at 2.69 and 2 at 2.72 Å)"}, "lowest_mixture_of_other_formulas": [{"formula": "GdB4", "space_group": "P4/mbm", "share_of_atoms": 0.625, "formation_energy_eV_per_atom": -0.646, "structure_is_from": "the Materials Project"}, {"formula": "GdCo4B4", "space_group": "P4_2/n", "share_of_atoms": 0.375, "formation_energy_eV_per_atom": -0.417, "structure_is_by_analogy": true}], "energy_above_that_mixture_meV_per_atom": 10}, "structure": {"cell": {"a": 5.917, "b": 11.464, "c": 3.423}, "sites": [["Gd", "4g", 0.126, 0.1507, 0], ["Co", "4g", 0.1318, 0.4122, 0], ["B", "4h", 0.023, 0.6897, 0.5], ["B", "4h", 0.1123, 0.5461, 0.5], ["B", "4h", 0.1397, 0.9673, 0.5], ["B", "4h", 0.2199, 0.8165, 0.5]], "relaxed_in": "r²SCAN", "before_relaxation": {"source": "a calculated one from the Materials Project", "space_group": "Pbam", "cell": {"a": 5.921, "b": 11.472, "c": 3.425}, "sites": [["Gd", "4g", 0.1267, 0.1504, 0], ["Co", "4g", 0.133, 0.4118, 0], ["B", "4h", 0.0214, 0.6891, 0.5], ["B", "4h", 0.1115, 0.5458, 0.5], ["B", "4h", 0.1405, 0.9669, 0.5], ["B", "4h", 0.2185, 0.8166, 0.5]]}}, "notes_on_the_results": {"notes": ["The states at the Fermi level are averaged over about 0.1 eV. Its bands overlap so little that this average may be what gives it most of them, so they and the Sommerfeld coefficient are only rough.", "The formation energy is relative to ferromagnetic hcp Gd, ferromagnetic fcc Co (lower in r²SCAN than its usual form) and α-rhombohedral B.", "The crystal lies 19 meV per atom above another structure of this formula, one built by analogy in space group I4/mmm. That structure has a formation energy of −0.569 eV per atom and 10.1 Å³ per atom, and is listed with 24 atoms in its primitive cell. On its own mesh of k-points, that structure's gap is zero in r²SCAN.", "The relaxed crystal is itself among the listed phases, one from the Materials Project, and the Materials Project or the COD lists a sample in its space group.", "It has no gap, as the valence and conduction bands overlap, by at least 0.16 eV."]}, "run_times": {"relaxation_and_ground_state": ["r²SCAN single point (24 atoms, 48 k-points, spin-polarised): 25 s on 4 vCPUs (AMD EPYC).", "r²SCAN single point, 30 runs (spin-polarised): from 16 s (24 atoms, 210 k-points, light settings) to 74 s (48 atoms, 180 k-points) on 16 vCPUs (AMD EPYC), summing to 18 min.", "r²SCAN relaxation, 3 runs (spin-polarised): from 41 s (24 atoms, 180 k-points, 6 steps) to 61 s (48 atoms, 90 k-points, 4 steps) on 16 vCPUs (AMD EPYC), summing to 2.4 min.", "r²SCAN single point, 23 runs (spin-polarised, light settings): from 67 s to 7.5 min (both of those: 24 atoms, 210 k-points) on 16 vCPUs (AMD EPYC), summing to 1.7 h.", "r²SCAN single point (48 atoms, 108 k-points, spin-polarised, light settings): 72 s on 32 vCPUs (AMD EPYC).", "r²SCAN single point with band energies, 3 runs (48 atoms, 180 k-points, spin-polarised): from 67 s (bands at 11 k-points) to 1.9 min (bands at 110 k-points) on 16 vCPUs (AMD EPYC), summing to 4.3 min.", "Together these used 34 vCPU-hours."]}}